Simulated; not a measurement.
{"formula": "Y3Al2", "space_group": "P4_2/mnm", "property": "phonon spectrum", "method": {"name": "harmonic phonons by finite displacements in r²SCAN", "program": "The DFT code for the forces and phonopy 4.13 for the interpolation, with our own scripts for the force constants and sums", "known_error": "In our tests on crystals that r²SCAN makes magnetic metals, the highest optical frequency at Γ, without any longitudinal shift, was typically 4% from the measured one and at worst 19% (12 crystals), but it gave a stable ferromagnet (hcp Co) a large imaginary mode in two programs."}, "notes": ["The force constants are from frozen waves at 8 distinct wavevectors, on a superlattice that is at least 15 Å across.", "Its magnetic state has less symmetry than its space group, as has any distortion that comes with it, which can split modes, and where it makes two kinds of one named point, the softer is listed.", "The electrons are smeared by 0.15 eV, which weakens any anomaly that comes from the Fermi surface.", "The sums over the modes are given whether or not the crystal survives to each temperature, and leave out anharmonicity, thermal expansion, the electrons' part and the spins' part.", "The k-points can move a metal's low modes far: in our tests a denser mesh raised one by half in one metal, and made a large imaginary one real in another.", "The spectrum is that of this magnetic state, and weak moments that the real metal lacks could hide an instability.", "An instability that the Fermi surface causes between the calculated wavevectors could be missed, as could a weak one to a uniform strain.", "The Debye temperature is that of a Debye spectrum with the same mean frequency, and can lie far from the usual one, which rests on the sound waves.", "The dispersion's lines are in the reciprocal axes of the conventional cell, and run from Γ up to the wave that doubles the primitive cell. A point with * is interpolated, which is least sure for the lowest branches, and can make a real mode imaginary. The moments make some equivalent directions unlike. Each line is only one of those, and its indices don't say which.", "The remaining notes are on the crystal's structure and ground state.", "r²SCAN can give a metal moments that are too large, or that the real one lacks, and can choose the wrong order."], "values": {"has_imaginary_modes": false, "highest_frequency_cm-1": 299, "optical_frequencies_at_gamma_cm-1": [73, 76, 78, 91, 94, 95, 96, 98, 98, 99, 100, 100, 104, 108, 112, 115, 116, 118, 119, 120, 120, 122, 123, 124, 125, 126, 128, 136, 138, 139, 141, 141, 146, 179, 197, 198, 209, 210, 211, 211, 212, 214, 214, 217, 219, 219, 223, 223, 226, 227, 229, 229, 243, 285, 293, 293, 299], "frequencies_at_zone_boundary_cm-1": {"X": [60, 60, 64, 64, 82, 82, 84, 84, 98, 98, 99, 99, 102, 102, 105, 105, 108, 108, 110, 110, 115, 115, 119, 119, 122, 122, 126, 126, 126, 126, 135, 135, 135, 135, 143, 143, 189, 189, 205, 205, 209, 209, 214, 214, 214, 214, 219, 219, 223, 223, 225, 225, 228, 228, 234, 234, 288, 288, 295, 295], "Z": [64, 64, 71, 71, 81, 81, 87, 87, 88, 88, 94, 94, 100, 100, 106, 106, 107, 107, 107, 107, 115, 115, 118, 118, 122, 122, 122, 122, 126, 126, 129, 129, 136, 136, 143, 143, 188, 188, 195, 195, 205, 205, 208, 208, 218, 218, 220, 220, 224, 224, 225, 225, 228, 228, 229, 229, 289, 289, 296, 296], "R": [66, 66, 69, 69, 80, 80, 80, 80, 91, 91, 94, 94, 101, 101, 104, 104, 107, 107, 110, 110, 118, 118, 122, 122, 124, 124, 126, 126, 130, 130, 135, 135, 137, 137, 141, 141, 189, 189, 189, 189, 207, 207, 211, 211, 215, 215, 219, 219, 220, 220, 224, 224, 231, 231, 232, 232, 288, 288, 295, 295], "M": [66, 66, 68, 68, 80, 80, 85, 85, 88, 88, 102, 102, 104, 104, 109, 109, 110, 110, 111, 111, 112, 112, 119, 119, 122, 122, 124, 124, 133, 133, 135, 135, 136, 136, 140, 140, 198, 198, 199, 199, 208, 208, 209, 209, 212, 212, 218, 218, 222, 222, 228, 228, 231, 231, 234, 234, 287, 287, 296, 296], "A": [72, 72, 73, 73, 80, 80, 80, 80, 82, 82, 91, 91, 96, 96, 103, 103, 116, 116, 118, 118, 118, 118, 118, 118, 119, 119, 125, 125, 133, 133, 134, 134, 142, 142, 147, 147, 189, 189, 194, 194, 204, 204, 208, 208, 212, 212, 222, 222, 223, 223, 226, 226, 227, 227, 228, 228, 288, 288, 295, 295]}, "dispersion_cm-1": {"(ζ, 0, 0)": {"ζ = 0": [0, 0, 0, 73, 76, 78, 91, 95, 95, 96, 98, 98, 99, 100, 100, 104, 108, 112, 115, 116, 118, 119, 120, 120, 122, 123, 124, 125, 126, 128, 136, 138, 139, 141, 141, 146, 179, 197, 198, 209, 210, 211, 211, 212, 214, 214, 217, 219, 219, 223, 223, 226, 227, 229, 229, 243, 285, 293, 293, 299], "ζ = 1/4*": [33, 34, 49, 72, 78, 82, 84, 90, 96, 96, 97, 100, 101, 102, 102, 104, 108, 111, 112, 115, 115, 118, 120, 120, 122, 123, 124, 124, 128, 131, 131, 134, 138, 141, 142, 143, 182, 196, 200, 209, 209, 212, 212, 213, 214, 216, 216, 220, 221, 224, 225, 226, 226, 229, 230, 240, 286, 292, 293, 298], "ζ = 1/2": [60, 60, 64, 64, 81, 81, 85, 85, 97, 97, 99, 99, 103, 103, 103, 103, 109, 109, 109, 109, 115, 115, 118, 118, 122, 122, 126, 126, 128, 128, 135, 135, 136, 136, 142, 142, 190, 190, 204, 204, 209, 209, 214, 214, 215, 215, 220, 220, 224, 224, 225, 225, 229, 229, 233, 233, 288, 288, 295, 295]}, "(ζ, ζ, 0)": {"ζ = 0": [0, 0, 0, 73, 76, 78, 91, 95, 95, 96, 98, 98, 99, 100, 100, 104, 108, 112, 115, 116, 118, 119, 120, 120, 122, 123, 124, 125, 126, 128, 136, 138, 139, 141, 141, 146, 179, 197, 198, 209, 210, 211, 211, 212, 214, 214, 217, 219, 219, 223, 223, 226, 227, 229, 229, 243, 285, 293, 293, 299], "ζ = 1/4*": [40, 47, 70, 71, 79, 82, 84, 90, 93, 93, 98, 99, 101, 102, 103, 106, 106, 110, 111, 112, 115, 116, 121, 121, 122, 123, 125, 126, 126, 133, 134, 134, 138, 139, 140, 141, 186, 198, 199, 207, 208, 210, 211, 213, 214, 214, 216, 220, 222, 224, 224, 228, 228, 229, 230, 238, 286, 290, 294, 297], "ζ = 1/2": [66, 66, 68, 68, 80, 80, 85, 85, 88, 88, 102, 102, 104, 104, 109, 109, 110, 110, 111, 111, 112, 112, 119, 119, 122, 122, 124, 124, 133, 133, 135, 135, 136, 136, 140, 140, 198, 198, 199, 199, 208, 208, 209, 209, 212, 212, 218, 218, 222, 222, 228, 228, 231, 231, 234, 234, 287, 287, 296, 296]}, "(0, 0, ζ)": {"ζ = 0": [0, 0, 0, 73, 76, 78, 91, 95, 95, 96, 98, 98, 99, 100, 100, 104, 108, 112, 115, 116, 118, 119, 120, 120, 122, 123, 124, 125, 126, 128, 136, 138, 139, 141, 141, 146, 179, 197, 198, 209, 210, 211, 211, 212, 214, 214, 217, 219, 219, 223, 223, 226, 227, 229, 229, 243, 285, 293, 293, 299], "ζ = 1/4*": [36, 37, 50, 75, 80, 81, 87, 87, 88, 97, 97, 99, 102, 102, 102, 106, 109, 110, 111, 112, 116, 116, 116, 117, 118, 125, 125, 127, 128, 129, 129, 132, 138, 141, 142, 143, 184, 192, 193, 205, 207, 208, 208, 211, 216, 218, 219, 219, 221, 224, 224, 225, 226, 228, 229, 238, 286, 291, 295, 298], "ζ = 1/2": [64, 64, 71, 71, 81, 81, 87, 87, 88, 88, 94, 94, 100, 100, 106, 106, 107, 107, 107, 107, 115, 115, 118, 118, 122, 122, 122, 122, 126, 126, 129, 129, 136, 136, 143, 143, 188, 188, 195, 195, 205, 205, 208, 208, 218, 218, 220, 220, 224, 224, 225, 225, 228, 228, 229, 229, 289, 289, 296, 296]}}, "density_of_states": {"bin_width_cm-1": 20, "percent_of_modes": [0, 0, 2, 7, 13, 18, 17, 4, 0, 5, 14, 14, 0, 0, 7]}, "mean_frequency_cm-1": 155, "mean_frequency_by_element_cm-1": {"Y": 116, "Al": 214}, "debye_temperature_of_the_mean_frequency_K": 298, "widest_gap_cm-1": 42, "branch_groups": [{"branches": 36, "range_cm-1": [0, 147], "kinetic_energy_percent": {"Y": 93}}, {"branches": 20, "range_cm-1": [179, 243], "kinetic_energy_percent": {"Al": 88, "Y": 12}}, {"branches": 4, "range_cm-1": [285, 299], "kinetic_energy_percent": {"Al": 95}}], "zero_point_energy_meV_per_atom": 28.9, "vibrational_free_energy_meV_per_atom": {"50 K": 28, "100 K": 24, "200 K": 4, "298 K": -27, "600 K": -166, "1000 K": -410}, "vibrational_entropy_J_per_K_mol_atoms": {"50 K": 3.6, "100 K": 12.2, "200 K": 25.9, "298 K": 35.1, "600 K": 52.0, "1000 K": 64.7}, "isochoric_heat_capacity_J_per_K_mol_atoms": {"50 K": 8.0, "100 K": 16.7, "200 K": 22.2, "298 K": 23.6, "600 K": 24.6, "1000 K": 24.8}, "isochoric_specific_heat_at_298_K_J_per_g_K": 0.369, "mean_on_site_force_constant_N_per_m": {"Y": 78, "Al": 77}, "rms_displacement_along_one_axis_at_298_K_Å": {"Y": 0.093, "Al": 0.096}, "rms_displacement_along_one_axis_at_0_K_Å": {"Y": 0.043, "Al": 0.057}, "rms_displacement_by_axis_at_298_K_Å": {"Y": {"c": 0.092, "perpendicular to c": 0.093}, "Al": {"c": 0.102, "perpendicular to c": 0.092}}}, "structure": {"cell": {"a": 8.253, "c": 7.651}, "sites": [["Y", "4d", 0, 0.5, 0.25], ["Y", "4f", 0.1524, 0.1524, 0], ["Y", "4g", 0.2985, 0.7015, 0], ["Al", "8j", 0.3819, 0.3819, 0.1965]], "relaxed_in": "r²SCAN", "starting_structure": "a calculated one from the Materials Project"}, "ground_state": {"method": "r²SCAN", "program": "dft", "energy_above_hull_meV_per_atom": 0, "magnetic_order": "antiferromagnetic"}, "notes_on_the_results": {"notes": ["The zone's boundary is listed only where a wave doubles the cell. The softest mode there has 90% of its kinetic energy on Y, and moves the atoms mostly perpendicular to c. Y moves furthest.", "The forces are those of its calculated antiferromagnetic order at 0 K."]}, "run_times": {"this_property": ["r²SCAN single point, 78 runs (spin-polarised): from 1.7 min (20 atoms, 128 k-points) to 20 min (40 atoms, 64 k-points) on 16 vCPUs, summing to 8.1 h.", "phonopy, phonon spectrum and thermal properties from given force constants (20 atoms): 3 s on 4 vCPUs (Intel Xeon).", "phonopy, phonon density of states from given force constants (20 atoms): 2 s on 4 vCPUs (Intel Xeon).", "phonopy, phonon dispersion from given force constants (20 atoms): 2 s on 4 vCPUs (Intel Xeon).", "Together these used 129 vCPU-hours."]}}